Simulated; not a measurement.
{"formula": "Ca3Pt8In", "space_group": "R3m", "property": "electric field gradients and quadrupole couplings", "method": {"name": "r²SCAN", "program": "dft", "known_error": "These runs use's own PAW data, which differ from the ground state's."}, "notes": ["The gradients are for atoms at rest. Vzz is the tensor's principal value of largest size. A coupling is the size of eQVzz/h, for the isotope's tabulated quadrupole moment Q (Stone, IAEA, INDC(NDS)-0833, 2021). A site's number counts its element's sites in the structure's order.", "Spin–orbit coupling is left out, which can move the gradients at and beside Pt and In. In our tests it moved some heavy elements' by next to nothing, and Bi's in Bi₂Se₃ by over half."], "caution": "Some of these results are doubtful; see the notes after them.", "structure": {"cell": {"a": 5.389, "c": 26.413}, "sites": [["Ca", "3a", 0, 0, 0], ["Ca", "3a", 0, 0, 0.1276], ["Ca", "3a", 0, 0, 0.5054], ["Pt", "3a", 0, 0, 0.3148], ["Pt", "3a", 0, 0, 0.8149], ["Pt", "9b", 0.1665, 0.8335, 0.8985], ["Pt", "9b", 0.1675, 0.8325, 0.3981], ["In", "3a", 0, 0, 0.6281]], "relaxed_in": "r²SCAN", "starting_structure": "a calculated one from the Alexandria database"}, "values": {"sites": {"Ca1": {"Vzz_1e21_V_per_m2": 0.15, "asymmetry": 0.0, "isotope": "43Ca", "quadrupole_coupling_size_MHz": 0.149, "highest_NQR_line_MHz": 0.032}, "Ca2": {"Vzz_1e21_V_per_m2": -0.18, "asymmetry": 0.0, "isotope": "43Ca", "quadrupole_coupling_size_MHz": 0.177, "highest_NQR_line_MHz": 0.038}, "Ca3": {"Vzz_1e21_V_per_m2": -0.02}, "Pt1": {"Vzz_1e21_V_per_m2": -22.6, "asymmetry": 0.0, "Vzz_axis": "along c"}, "Pt2": {"Vzz_1e21_V_per_m2": -30.2, "asymmetry": 0.0, "Vzz_axis": "along c"}, "Pt3": {"Vzz_1e21_V_per_m2": -27.4, "asymmetry": 0.2, "Vzz_axis": "at 34° to its shortest bond (to Pt)"}, "Pt4": {"Vzz_1e21_V_per_m2": -26.3, "asymmetry": 0.21, "Vzz_axis": "at 36° to its shortest bond (to Pt)"}, "In": {"Vzz_1e21_V_per_m2": 0.51, "asymmetry": 0.0, "isotope": "115In", "quadrupole_coupling_size_MHz": 9.43, "highest_NQR_line_MHz": 1.57}}}, "ground_state": {"method": "r²SCAN", "program": "dft", "energy_above_hull_meV_per_atom": 12, "magnetic_order": "none"}, "notes_on_the_results": {"notes": ["By Löwdin's projections in the DFT code, Pt2's d orbitals hold 9.04 electrons, and dxy + dx²−y² − (dxz + dyz)/2 − dz² is +0.17, with z along the axis of Vzz; Pt3's d orbitals hold 9.02 electrons, and dxy + dx²−y² − (dxz + dyz)/2 − dz² is +0.16, with z along the axis of Vzz; Pt4's d orbitals hold 9.03 electrons, and dxy + dx²−y² − (dxz + dyz)/2 − dz² is +0.18, with z along the axis of Vzz. These counts move charge from anions to cations, so they compare only between sites with like neighbours, and to about 0.03 electron. A positive imbalance makes Vzz more positive, but uneven p orbitals, which aren't counted, often outweigh it.", "The gradient at Pt1, Pt2, Pt3 and Pt4 is what is left of large parts that cancel.", "At Ca1, Ca2, Ca3 and In, a coarser mesh of k-points may change the gradient by up to a quarter, or by 0.04 × 10²¹ V/m² where it is small.", "We haven't compared a gradient at Pt1, Pt2, Pt3 and Pt4 with measurement, so the known error doesn't cover it.", "At Ca3 the asymmetry comes out as 0.00, and 43Ca's coupling and highest NQR line as 0.018 and 0.004 MHz. Only Vzz is given as a value, and it shows only that the gradient is near zero, since in a metal so small a one may be mostly the k-mesh's noise."]}, "run_times": {"this_property": ["r²SCAN single point with electric field gradients (12 atoms, 864 k-points): 74 s on 4 vCPUs (Intel Xeon).", "r²SCAN single point with electric field gradients on a coarser k-mesh as a check (12 atoms, 500 k-points): 41 s on 4 vCPUs (Intel Xeon).", "r²SCAN single point (12 atoms, 500 k-points): 62 s on 4 vCPUs (AMD EPYC).", "Together these used 12 vCPU-minutes."]}}